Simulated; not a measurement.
{"formula": "Rb2CoMnBr6", "space_group": "P-1", "property": "band gap", "method": {"name": "HSE06, without phonons or spin–orbit coupling", "program": "dft", "known_error": "In our tests on 44 magnetic insulators of 3d metals, HSE06 missed the measured gap, mostly an edge of absorption, by 0.7 eV on average, and was usually too wide."}, "notes": ["The least direct gap is taken within one spin.", "Excitations within a partly filled d shell can absorb light far below this gap.", "Coordinates of k are in the reciprocal axes of the conventional cell.", "The remaining notes are on the crystal's structure and ground state.", "The crystal's structure is within 0.1 Å of space group I4/m.", "r²SCAN+U+rVV10 can choose the wrong magnetic order, or give one to a crystal that really has none."], "caution": "The crystal's structure or ground state is in some doubt; see the notes after the results.", "values": {"band_gap_eV": 3.32, "gap_type": "indirect", "valence_top_at": "zone-boundary point k = (0, 0.5, 0)", "conduction_bottom_at": "zone-boundary point k = (0.5, 0.5, −0.5)", "least_direct_gap_eV": 3.47, "least_direct_gap_at": "zone-boundary point k = (0.5, 0.5, −0.5)", "sizes_of_the_largest_moments_within_atomic_spheres_μB": {"Mn": 4.51, "Co": 2.65}}, "structure": {"cell": {"a": 7.329, "b": 7.352, "c": 7.422, "alpha": 119.6, "beta": 119.2, "gamma": 90.04}, "sites": [["Rb", "2i", 0.2497, 0.7504, 0.5005], ["Co", "1a", 0, 0, 0], ["Mn", "1e", 0.5, 0.5, 0], ["Br", "2i", 0.2072, 0.2815, 0.9957], ["Br", "2i", 0.2476, 0.2528, 0.4942], ["Br", "2i", 0.2863, 0.7927, 0.0069]], "relaxed_in": "r²SCAN+U+rVV10 (U = 2.3 eV on Co and 1.7 eV on Mn)", "starting_structure": "a calculated one from the Alexandria database"}, "ground_state": {"method": "r²SCAN+U+rVV10", "program": "dft", "energy_above_hull_meV_per_atom": 27, "band_gap_eV": 2.49, "magnetic_order": "ferrimagnetic"}, "notes_on_the_results": {"notes": ["Both edges belong to the majority spin.", "The remaining notes are on the crystal's structure and ground state.", "The crystal's relaxation moved far from the starting structure.", "The crystal's relaxation began in space group P1 with 10 atoms in the primitive cell, and ended within 0.03 Å of the higher symmetry of space group P-1."]}, "run_times": {"this_property": ["HSE06 single point with band energies (10 atoms, 3×3×3 k-mesh, bands at 7 k-points, spin-polarised): 2.1 min on 16 vCPUs (AMD EPYC)."]}}